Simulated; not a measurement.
{"formula": "CsGeSbBr6", "space_group": "P312", "property": "band gap", "method": {"name": "HSE06, without phonons or spin–orbit coupling, but for the values that name the coupling", "program": "dft", "known_error": "In our tests on 31 oxides and halides of Zn, Cd, Ga, In, Ge, Sn or Sb, HSE06's gap was nearly always narrower than the measured one, by 0.55 eV on average."}, "notes": ["The change that spin–orbit coupling makes to the gap is from HSE06 made self-consistent with it."], "values": {"band_gap_eV": 3.47, "gap_type": "indirect", "valence_top_at": "M", "conduction_bottom_at": "A", "least_direct_gap_eV": 3.53, "least_direct_gap_at": "A", "band_gap_with_spin_orbit_eV": 3.33, "least_direct_gap_with_spin_orbit_eV": 3.39}, "structure": {"cell": {"a": 7.164, "c": 8.078}, "sites": [["Cs", "1a", 0, 0, 0], ["Ge", "1d", "1/3", "2/3", 0.5], ["Sb", "1f", "2/3", "1/3", 0.5], ["Br", "6l", 0.001, 0.3681, 0.2961]], "relaxed_in": "r²SCAN+rVV10", "starting_structure": "a calculated one from the Alexandria database"}, "ground_state": {"method": "r²SCAN+rVV10", "program": "dft", "energy_above_hull_meV_per_atom": 67, "band_gap_eV": 2.99, "band_gap_with_spin_orbit_eV": 2.85, "magnetic_order": "none"}, "run_times": {"this_property": ["HSE06 single point with band energies, 2 runs (9 atoms): 17 s (12 k-points, bands at 3 k-points) and 41 s (48 k-points, bands at 4 k-points) on 16 vCPUs (Intel Xeon).", "HSE06+SOC single point with band energies (9 atoms, 12 k-points, bands at 3 k-points): 4.0 min on 16 vCPUs (Intel Xeon).", "Together these used 80 vCPU-minutes."]}}